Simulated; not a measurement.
{"film": "Ir", "face": "Ir(111)", "precursor": "Ir(acac)(CO)2", "co_reactants": ["CH3CH2I", "H2"], "abbreviations": {"Hacac": "acetylacetone (enol), C5H8O2", "acac": "acetylacetonate, C5H7O2"}, "about": "A calculated cycle of thermal atomic layer deposition (ALD), in growth on one face of the film itself, so it says nothing of nucleation on another material. Its values are calculated, and use a measurement only where they say so. The precursor and the process may never have been tried, and volatility wasn't calculated. * marks an adsorbed species, (g) a gas and (s) a solid. Formulas show which atoms are joined, and no multiple bonds.", "caveat": "In rev-vdW-DF2's tests of this slab with Cl, CO and an adatom, a finer k-mesh than the energies' moved an energy of adsorption by up to 0.02 eV (1.0%), a wider cell (where the site was the same) by 0.05 eV (2.3%), and more held layers by 0.06 eV (2.9%), where the percentages are of those energies' mean size.", "series": ["Thermal ALD on Ir(111) with CH3CH2I and then H2, in which the metal's precursor changes", "Thermal ALD on Ir(111) from Ir(acac)(CO)2, in which the co-reactant changes", "Thermal ALD from Ir(acac)(CO)2 and CH3CH2I and then H2, in which the film or its face changes"], "conditions": "Ir(acac)(CO)2 at 10 Pa for 2 s, then CH3CH2I at 100 Pa for 10 s, then H2 at 100 Pa for 10 s, each followed by 5 s in vacuum.", "method": {"slab": "The slab was cut from the crystal at rev-vdW-DF2's lattice (a = 3.859 Å), and is 11.1 Å thick, with its lowest 67% of atoms held.", "dft": "Plane-wave PAW DFT in our DFT code. Each adsorbed fragment and each step was calculated alone on a slab about 11 to 14 Å wide. Learned potentials proposed poses and paths, and rev-vdW-DF2 gave the structures and the adsorbates' harmonic vibrations. r²SCAN+rVV10, optB88-vdW and RPBE are single points on those. optB88-vdW is close kin to rev-vdW-DF2, so their agreement shows little. RPBE has no dispersion, and can leave a molecule unbound on those structures, which acts as a false barrier to its landing, so its kinetics means little for bulky precursors.", "network": "The steps were listed by rule: the loss of each ligand, the scissions of small fragments, chosen transfers of H and of ligands, and the ways to volatile products. A step outside that list may be faster. A metal complex or silane that any of our cycles doses is taken only in the pose in which it lands, even where a step makes it on the face. Some have a form that is lower by 0.2 to about 2 eV, so such a step can be far too slow. A larger ligand breaks down only by the one or two routes that a rough search with the learned potential PET-MAD found easiest, and takes H in one order. That choice matters: for one Ru precursor, adding other cycles' carbon fragments cut the growth 7 to 600 times, and the precursor's own deposition thousands of times.", "rates": "Harmonic transition-state theory, on the adsorbates' own modes less a saddle's lowest, with those under 50 cm⁻¹ raised to that, and ideal gases with their full entropy. There's no tunnelling, and equivalent paths count once. Diffusion and a molecule's landing in its adsorbed state are assumed to have no barrier. An atom joins or leaves a solid, with no barrier, as a bare adatom. On a flat face a lone one usually lies well above the solid, so the last ligand may leave more easily at a real step or island. A metal atom can also do so with one of the face's O, as at a kink, and in a further run with one halogen. Either can give etching, which may or may not be real. Where DFT's layers of a compound film's own elements, or of Al or Zn, gather into islands, atoms also pass straight between those and the solids, which can speed etching as well as growth, though a step's values are a lone adatom's. Other atoms first have to leave theirs.", "simulation": "Our own mean-field rate equations, with 15 sites a nm² and nothing fitted to measurements, ran from the clean face for up to 100 cycles. Residues can go on building up for thousands, so even a growth that isn't marked as still changing may later fall, or stop. By-products never return, one with a metal, Si or B but no C or H leaves no faster than its vapour pressure in that functional allows (where it isn't also a reactant, and the calculated solids and 100 Pa of O2 can make it up; RPBE's is often many powers of ten above the others', and can give false etching), and the face keeps its structure. In a cycle, residues stay on top and block the face, and a solid that their chemical potentials favour is only noted. The precursor was also run by itself, on the steps that all its cycles on this face share, and once more with its metal's carbides, nitrides, oxides and phosphides free to grow and one atomic layer of the film within reach. Any carbon of its own can also become graphite, with no barrier, in a third such run, and in no other. In those three its own O, and its N except on a nitride, are crowded as its other fragments are. No other solid has a surface of its own, so the model can miss the growth of an oxide that ends a real window. The cycles ended sooner only where they repeated exactly, or were very slow to integrate. Any others are marked as still changing if their deposit varied by over 5% plus 0.005 atoms a nm² in the last 30, unless they swing. A swing's mean can depend on the time steps. Bare foreign adatoms that are under 1e-20 a site name no solid, unless the face also holds islands of them, or bare carbon chains.", "crowding": "A fragment's binding weakens as in DFT's layers of it, or of one with the same two or more atoms other than H, and steeply beyond the densest, which a small cell can make too sharp for a large ligand. Any other, and NH3, is raised by the layer's spreading pressure times its van der Waals footprint, and if it's volatile by at most its binding. Any attraction in DFT's layers is left out, unless single atoms gather into islands. A gas with a calculated vapour pressure counts as volatile above 1e-4 Pa, a sharp switch that can itself start or stop the growth. Only this cycle's own layers lend their curves, so another cycle on this face may crowd the same fragment differently. A molecule that may lie on top of the layer takes almost no room, so one that evaporates slowly can pile up past a layer. A metal complex's saddle is raised as its reactants are, and any other by the mean of its two sides. There are no hydrogen bonds between unlike species, so NH3 and H2O are hindered too much. In 5678 of our rev-vdW-DF2 calculations of a fragment or a saddle in a layer of another, made after this rule was chosen, the mean rise was 0.52 eV, and 0.80 eV by this rule, whose mean error was 0.50 eV (77% of the rises' mean size). 40% of those layers were of O, CO, Cl or F, and 75% on pure metals. A full layer can jam, since a step's products need their whole size in it, which can give a false lack of growth. Growth can be very sensitive to those sizes: making one residue 7% smaller cut one cycle's a hundredfold, and giving fragments that differ only in H their own sizes, in place of one, moved some onsets by over 200 K, in several functionals alike. The model also assumes that H crowds only H, that bare metal atoms crowd only each other, that a co-reactant's own O, N, halogen, Si, B, Al or Zn species crowd only each other (but for O beside a halide or oxide precursor), and that all the rest crowd each other. In DFT's layers those groups do crowd each other. The assumption stands in for a real layer's defects and for reactions on top of it, so the groups' amounts can add up to more than a real face holds. One further run has a single group. Where a layer was calculated in two cells, and its lone fragment binds more strongly in the wider one than in the narrower, that gain is left out, as is any smaller repulsion."}, "checks_against_measurements": ["This model missed our pass mark against published processes (70% of each outcome right, and temperatures within 50 K, better than guessing their median and 75% in order). So did an earlier version, whose cases guided its changes. It ran at its own doses, on flat faces, and is fitted to no case, but wasn't built blind to any. Growth counted, self-limited or not, at any temperature that the paper tried, unless one foreign solid stayed favoured. The figures are rev-vdW-DF2's. Its new cases are too few for a pass. Of 6 processes that grew the metal, it grew it in 3, but all of those are just old cases with one more dose. In 6 that grew an oxide or a nitride, it grew no metal, but nothing else either. For 7 precursors, its temperatures of decomposition were a mean 219 K from the published ones (42% of the absolute temperature; +162 K with its sign), or 120 K (23%; +40 K) if their carbon can become graphite, against 85 K for guessing their median. Many of the published ones are only upper bounds, and one is disputed. On the old cases, which are no test of the changes, it grew the metal in 19 of the 24 that did (RPBE in 4, and rev-vdW-DF2 in 2 if every adsorbate crowds every other), and wrongly in 3 of the 11 that didn't. It was off by 78 K (16%; +58 K) in 18 lowest reported temperatures of growth, against 47 K for guessing, and by 267 K (50%; +255 K) in 8 of decomposition, or 126 K (24%; +37 K) with graphite, against 86 K. Temperatures outside 50 to 650 °C count as those ends, and without graphite 9 of the 15 precursors didn't decompose below 650 °C. Most of the processes that grew the metal burn the ligands of Ru, Rh or Ir, and none confirms the model's growth from a chloride, or of a silicide or an aluminide.", "Against the tabulated enthalpies of 26 whole reactions of 12 precursors (halides, carbonyls and RuO₄), for each molecule of precursor, the mean absolute error was 1.57 eV (47% of the mean size) in rev-vdW-DF2, 1.59 (47%) in r²SCAN+rVV10, 1.94 (57%) in optB88-vdW and 1.76 (52%) in RPBE. Every one was too far uphill in every method, so the methods' spread doesn't show this error. VASP repeated three of them in all but RPBE, and was a further 0.05 to 0.36 eV uphill (2% to 13% of the error). In rev-vdW-DF2, 93 differences between them of over 0.3 eV (5.1 on average) were 15% off, and 95% had the right sign. So rev-vdW-DF2 missed our pass mark (0.5 eV and 15%). For 3 that burn two precursors' ligands, the mean absolute error was 5.53 eV (8.9% of the mean size) in rev-vdW-DF2, 4.46 (7.1%) in r²SCAN+rVV10, 5.67 (9.1%) in optB88-vdW and 4.88 (7.8%) in RPBE. So rev-vdW-DF2 missed our pass mark (the same).", "Against 15 barriers of small molecules on Ru, Rh, Ir and NiAl, derived from measurements (three are those of functionals that match molecular beams, one of them RPBE), the mean absolute error was 0.41 eV (46% of the mean size) in rev-vdW-DF2, 0.50 (55%) in r²SCAN+rVV10, 0.35 (39%) in optB88-vdW and 0.16 (18%) in RPBE. On average rev-vdW-DF2 put the 7 from the gas 0.56 eV (77%) too low, the 5 splittings on the surface 0.29 eV (31%) too low and the 3 recombinations 0.28 eV (22%) too high. In rev-vdW-DF2, 29 differences between them of over 0.2 eV (0.87 on average) were 58% off, and 86% had the right sign. So rev-vdW-DF2 missed our pass mark (0.2 eV and 25%, with differences under 50% off and 85% right in sign). RPBE met it. Trends between faces are barely tested. No measured case had a halogen, a precursor or a large ligand, or was on Mo or a silicide.", "Against 9 binding energies of H, O and small molecules on Ru, Rh and Ir, derived from measurements, the mean absolute error was 0.33 eV (29% of the mean size) in rev-vdW-DF2, 0.49 (43%) in r²SCAN+rVV10, 0.33 (29%) in optB88-vdW and 0.29 (25%) in RPBE. In rev-vdW-DF2, all of them were too strong. RPBE's error is mostly that of NH₃ and two alkanes, which it binds too weakly or not at all. In rev-vdW-DF2, 7 differences between them of over 0.2 eV (0.61 on average) were 25% off, and 100% had the right sign. So rev-vdW-DF2 missed our pass mark (0.2 eV and 25%, with differences under 50% off and 85% right in sign). Trends between faces are barely tested. No measured case had a halogen, a precursor or a large ligand, or was on Mo or a compound."], "this_network": {"fragments": 62, "steps": {"with a saddle": 87, "with an estimated top": 2, "dropped, since a fragment of theirs falls apart by itself": 4}, "layers": 12}, "how_steps_are_given": "Each functional's list is the reaction energy and the barrier (electronic, in eV), and log10 of the rate constant per second at 200, 300 and 400 °C. All are for the bare face, and count from reactants that lie apart, so crowding changes them. A rate is the constant times each reactant's coverage, and a landing's is for one site at its dose's pressure. The bonds and the prefactor are rev-vdW-DF2's, and the prefactor goes with the electronic barrier at 300 °C. The lists of fastest steps rank only scissions, chosen transfers and desorption, and not additions or most other reverse steps, which may be faster.", "cycle": {"simulation": "rev-vdW-DF2's at 225 °C", "outcome": "self-limited growth, with solid C favoured", "its last cycle's balance for each Ir atom, to two figures, without traces but with side reactions, which an endless supply of gas can make huge": "Ir(acac)(CO)2(g) + 82 CH3CH2I(g) → Ir(s) + 81 C2H4(g) + 0.059 C2H2(g) + 4 CO(g) + 36 H2(g) + 39 I2(g) + 3.2 CH4(g) + 4.4 HI(g)", "doubt": "For its gases to leave at 225 °C, the model's crowding has to weaken their binding: I2's by at least 2.3 eV. On a real face they may stay, or react in another way.", "route": "One closed route along that cycle's net flows, for one unit of Ir. Others run beside it, so its net reaction needn't be the balance. On balance this route takes up no CH3CH2I.", "net": {"reaction": "Ir(acac)(CO)2(g) + 5/2 H2(g) → Ir(s) + 4 CO(g) + 3 CH4(g)", "electronic energy, and free energy at 200, 300 and 400 °C with each gas at 1 bar, in eV": {"rev-vdW-DF2": [1.27, -1.39, -1.94, -2.48], "r²SCAN+rVV10": [1.28, -1.38, -1.93, -2.47], "optB88-vdW": [1.21, -1.44, -2.0, -2.54], "RPBE": [0.5, -2.16, -2.71, -3.25]}, "agreement": "The functionals agree on the sign at 300 °C, where they differ by up to 0.78 eV, or 36% of its mean size.", "by_other_methods": {"about": "Enthalpy at 298 K, partly from measurement. The gases and the solid's free atoms are in each method, in Gaussians, with rev-vdW-DF2's vibrations. The atoms condense by their elements' measured enthalpies of sublimation (CRC Handbook, 2000), and a compound forms from its elements in rev-vdW-DF2. It has no spin–orbit coupling, whose lowering of a heavy atom would put deposition further downhill. No rate or simulation uses it. Against the tabulated enthalpies of 12 reductions of gaseous halides and oxides by H₂, the mean absolute error was 0.46 eV (20% of the mean size) in ωB97M-V, 0.55 (23%) in ωB97M(2) and 0.35 (15%) in CCSD(T). So ωB97M-V missed our pass mark (0.5 eV and 15%). On the 26 reactions by which the slabs' methods were checked, the mean absolute error was 0.72 eV (21% of the mean size) in ωB97M-V, 0.85 (25%) in ωB97M(2) and 0.32 (9.4%) in CCSD(T). On the 3 that burn ligands, the mean absolute error was 1.68 eV (2.7% of the mean size) in ωB97M-V, 1.68 (2.7%) in ωB97M(2) and 0.32 (2.1%) in CCSD(T) (on the 1 that gave a value). No scored case had Rh or Ir.", "enthalpy_at_25_°C_eV": {"CCSD(T)": 0.03, "ωB97M-V": -0.17, "ωB97M(2)": 0.53}}}, "doses": [{"dose": "Ir(acac)(CO)2", "sum": "Ir(acac)(CO)2(g) → Ir(s) + 4 CO(g) + 2 H2(g) + 3 CH*", "steps": [{"step": "Ir(acac)(CO)2(g) → Ir(acac)(CO)2*", "rev-vdW-DF2": [-2.99, 0.0, 3.6, 3.6, 3.6], "r²SCAN+rVV10": [-3.57, 0.0, 3.6, 3.6, 3.6], "optB88-vdW": [-3.0, 0.0, 3.6, 3.6, 3.6], "RPBE": [-0.96, 0.0, 3.6, 3.6, 3.6]}, {"step": "Ir(acac)(CO)2* → Ir(acac)(CO)* + CO*", "rev-vdW-DF2": [-0.07, 0.42, 7.6, 8.3, 8.8], "r²SCAN+rVV10": [-0.07, 0.35, 8.3, 8.9, 9.4], "optB88-vdW": [-0.08, 0.45, 7.3, 8.1, 8.6], "RPBE": [-0.33, 0.79, 3.7, 5.1, 6.1], "bonds_at_the_saddle": "Ir–C 2.91 Å", "log10_prefactor": 12.0}, {"step": "Ir(acac)(CO)* → Ir(CO)* + acac*", "rev-vdW-DF2": [0.37, 0.75, 4.7, 6.1, 7.0], "r²SCAN+rVV10": [0.31, 0.64, 6.0, 7.1, 7.8], "optB88-vdW": [0.47, 0.78, 4.4, 5.8, 6.8], "RPBE": [0.86, 1.25, -0.5, 1.7, 3.3], "bonds_at_the_saddle": "Ir–O 2.97 Å", "log10_prefactor": 12.7}, {"step": "acac* → CH3C(CH)O* + CH3CO*", "rev-vdW-DF2": [-0.71, 0.39, 9.1, 9.8, 10.3], "r²SCAN+rVV10": [-0.8, 0.41, 9.0, 9.7, 10.2], "optB88-vdW": [-0.7, 0.37, 9.3, 10.0, 10.4], "RPBE": [-0.94, 0.36, 9.5, 10.1, 10.6], "bonds_at_the_saddle": "C–C 2.10 Å", "log10_prefactor": 13.2}, {"step": "CH3C(CH)O* → CH3CO* + CH*", "rev-vdW-DF2": [-0.5, 0.61, 6.7, 7.7, 8.4], "r²SCAN+rVV10": [-0.59, 0.6, 6.7, 7.8, 8.5], "optB88-vdW": [-0.45, 0.69, 5.8, 7.0, 7.8], "RPBE": [-0.42, 0.76, 5.1, 6.4, 7.3], "bonds_at_the_saddle": "C–C 1.77 Å", "log10_prefactor": 13.1}, {"step": "CH3CO* → CH2CO* + H*", "times": "2", "rev-vdW-DF2": [0.23, 0.95, 3.2, 4.7, 5.8], "r²SCAN+rVV10": [0.11, 0.88, 3.9, 5.4, 6.4], "optB88-vdW": [0.33, 1.08, 1.8, 3.5, 4.8], "RPBE": [0.49, 1.19, 0.6, 2.6, 4.0], "bonds_at_the_saddle": "C–H 1.48 Å", "log10_prefactor": 13.1}, {"step": "CH2CO* → CHCO* + H*", "times": "2", "rev-vdW-DF2": [-0.23, 0.38, 10.8, 11.3, 11.7], "r²SCAN+rVV10": [-0.17, 0.45, 10.1, 10.7, 11.2], "optB88-vdW": [-0.22, 0.42, 10.3, 10.9, 11.4], "RPBE": [-0.35, 0.26, 12.1, 12.4, 12.6], "bonds_at_the_saddle": "C–H 1.43 Å", "log10_prefactor": 14.7}, {"step": "CHCO* → CO* + CH*", "times": "2", "rev-vdW-DF2": [-1.31, 0.41, 9.4, 10.1, 10.6], "r²SCAN+rVV10": [-1.49, 0.37, 9.9, 10.5, 10.9], "optB88-vdW": [-1.3, 0.44, 9.2, 9.9, 10.4], "RPBE": [-1.37, 0.39, 9.6, 10.3, 10.8], "bonds_at_the_saddle": "C–C 1.66 Å", "log10_prefactor": 13.7}, {"step": "Ir(CO)* → Ir* + CO*", "rev-vdW-DF2": [0.11, 0.48, 7.4, 8.2, 8.8], "r²SCAN+rVV10": [0.08, 0.45, 7.6, 8.4, 9.0], "optB88-vdW": [0.12, 0.52, 6.9, 7.9, 8.5], "RPBE": [0.26, 0.73, 4.7, 6.0, 7.0], "bonds_at_the_saddle": "Ir–C 2.27 Å", "log10_prefactor": 12.4}, {"step": "CO* → CO(g)", "times": "4", "rev-vdW-DF2": [2.18, 2.18, -6.5, -2.7, 0.0], "r²SCAN+rVV10": [2.43, 2.43, -9.2, -4.8, -1.8], "optB88-vdW": [2.13, 2.13, -6.0, -2.3, 0.4], "RPBE": [1.8, 1.8, -2.5, 0.7, 2.9], "log10_prefactor": 16.5}, {"step": "2 H* → H2*", "times": "2", "rev-vdW-DF2": [0.96, 1.01, 4.0, 6.0, 7.3], "r²SCAN+rVV10": [1.18, 1.19, 2.2, 4.4, 6.0], "optB88-vdW": [0.88, 0.95, 4.7, 6.5, 7.8], "RPBE": [0.77, 0.93, 4.9, 6.7, 7.9], "bonds_at_the_saddle": "H–H 0.76 Å", "log10_prefactor": 14.9}, {"step": "H2* → H2(g)", "times": "2", "rev-vdW-DF2": [0.05, 0.05, 11.1, 11.0, 11.0], "r²SCAN+rVV10": [0.06, 0.06, 11.0, 10.9, 10.9], "optB88-vdW": [0.06, 0.06, 11.0, 10.9, 10.9], "RPBE": [-0.02, 0.0, 11.8, 11.6, 11.5], "log10_prefactor": 11.4}, {"step": "Ir* → Ir(s)", "reaction_energy_eV": {"rev-vdW-DF2": -1.83, "r²SCAN+rVV10": -1.93, "optB88-vdW": -1.73, "RPBE": -1.72}}]}, {"dose": "H2", "sum": "9/2 H2(g) + 3 CH* → 3 CH4(g)", "steps": [{"step": "H2(g) → H2*", "times": "9/2", "rev-vdW-DF2": [-0.05, 0.0, 5.8, 5.7, 5.7], "r²SCAN+rVV10": [-0.06, 0.0, 5.8, 5.7, 5.7], "optB88-vdW": [-0.06, 0.0, 5.8, 5.7, 5.7], "RPBE": [0.02, 0.02, 5.8, 5.7, 5.7]}, {"step": "H2* → 2 H*", "times": "9/2", "rev-vdW-DF2": [-0.96, 0.06, 10.7, 10.8, 10.9], "r²SCAN+rVV10": [-1.18, 0.0, 11.3, 11.3, 11.3], "optB88-vdW": [-0.88, 0.07, 10.6, 10.7, 10.8], "RPBE": [-0.77, 0.16, 9.6, 9.9, 10.1], "bonds_at_the_saddle": "H–H 0.76 Å", "log10_prefactor": 11.3}, {"step": "CH* + H* → CH2*", "times": "3", "rev-vdW-DF2": [0.74, 0.82, 3.5, 5.1, 6.3], "r²SCAN+rVV10": [0.85, 0.91, 2.5, 4.3, 5.6], "optB88-vdW": [0.67, 0.78, 3.9, 5.5, 6.5], "RPBE": [0.67, 0.77, 4.0, 5.5, 6.6], "bonds_at_the_saddle": "C–H 1.13 Å", "log10_prefactor": 12.3}, {"step": "CH2* + H* → CH3*", "times": "3", "rev-vdW-DF2": [0.09, 0.4, 8.4, 9.2, 9.7], "r²SCAN+rVV10": [0.17, 0.41, 8.4, 9.1, 9.7], "optB88-vdW": [0.0, 0.43, 8.1, 8.9, 9.5], "RPBE": [-0.06, 0.39, 8.6, 9.3, 9.8], "bonds_at_the_saddle": "C–H 1.51 Å", "log10_prefactor": 12.7}, {"step": "CH3* + H* → CH4*", "times": "3", "rev-vdW-DF2": [0.13, 0.71, 5.5, 6.8, 7.7], "r²SCAN+rVV10": [0.25, 0.75, 5.1, 6.5, 7.4], "optB88-vdW": [0.08, 0.77, 4.9, 6.3, 7.3], "RPBE": [-0.22, 0.69, 5.7, 7.0, 7.9], "bonds_at_the_saddle": "C–H 1.51 Å", "log10_prefactor": 13.0}, {"step": "CH4* → CH4(g)", "times": "3", "rev-vdW-DF2": [0.14, 0.14, 11.4, 11.5, 11.5], "r²SCAN+rVV10": [0.19, 0.19, 10.9, 11.0, 11.1], "optB88-vdW": [0.18, 0.18, 11.0, 11.1, 11.2], "RPBE": [-0.09, 0.0, 13.0, 13.1, 13.1], "log10_prefactor": 12.7}]}]}, "competing_reactions": {"fastest_steps_of_each_reactant_and_ligand": {"Ir(acac)(CO)2*": [{"step": "Ir(acac)(CO)2* → Ir(acac)(CO)* + CO*", "values": "as above"}, {"step": "Ir(acac)(CO)2* → Ir(CH3C(O)CC(CH3)O)(CO)2* + H*", "rev-vdW-DF2": [-0.22, 1.02, 3.0, 4.6, 5.7], "r²SCAN+rVV10": [-0.32, 0.99, 3.4, 4.9, 6.0], "optB88-vdW": [-0.03, 1.22, 0.9, 2.8, 4.2], "RPBE": [0.31, 1.53, -2.5, 0.1, 1.9], "bonds_at_the_saddle": "C–H 1.48 Å", "log10_prefactor": 13.6}, {"step": "Ir(acac)(CO)2* → Ir(CO)2* + acac*", "note": "Its top is the highest of several saddles.", "rev-vdW-DF2": [0.35, 1.16, 0.5, 2.6, 4.1], "r²SCAN+rVV10": [0.35, 1.17, 0.5, 2.6, 4.0], "optB88-vdW": [0.43, 1.21, 0.0, 2.2, 3.7], "RPBE": [0.48, 1.47, -2.7, -0.1, 1.8], "bonds_at_the_saddle": "Ir–O 2.51 Å", "log10_prefactor": 12.8}, {"step": "Ir(acac)(CO)2* → Ir(acac)(CO)2(g)", "rev-vdW-DF2": [2.99, 2.99, -12.9, -7.4, -3.6], "r²SCAN+rVV10": [3.57, 3.57, -19.0, -12.5, -7.9], "optB88-vdW": [3.0, 3.0, -13.0, -7.5, -3.7], "RPBE": [0.96, 0.96, 8.7, 10.4, 11.5], "log10_prefactor": 18.9}], "CH3CH2I*": [{"step": "CH3CH2I* → C2H5* + I*", "note": "In DFT further bonds parted beyond its top.", "rev-vdW-DF2": [-1.28, 0.21, 11.5, 11.7, 11.9], "r²SCAN+rVV10": [-1.45, 0.22, 11.3, 11.6, 11.8], "optB88-vdW": [-1.26, 0.23, 11.2, 11.5, 11.7], "RPBE": [-1.07, 0.28, 10.7, 11.1, 11.3], "bonds_at_the_saddle": "C–I 2.57 Å", "log10_prefactor": 13.5}, {"step": "CH3CH2I* → CH2CH2I* + H*", "note": "In DFT further bonds parted beyond its top.", "rev-vdW-DF2": [-0.15, 0.22, 11.4, 11.6, 11.8], "r²SCAN+rVV10": [-0.26, 0.23, 11.3, 11.6, 11.8], "optB88-vdW": [-0.14, 0.24, 11.2, 11.5, 11.7], "RPBE": [0.1, 0.29, 10.6, 11.0, 11.3], "bonds_at_the_saddle": "C–H 1.19 Å", "log10_prefactor": 13.5}, {"step": "CH3CH2I* → CH3CH2I(g)", "rev-vdW-DF2": [1.17, 1.17, 4.3, 6.4, 7.8], "r²SCAN+rVV10": [1.42, 1.42, 1.7, 4.2, 5.9], "optB88-vdW": [1.13, 1.13, 4.8, 6.7, 8.1], "RPBE": [0.15, 0.15, 13.0, 13.1, 13.1], "log10_prefactor": 16.7}], "H2*": [{"step": "H2* → H2(g)", "values": "as above"}, {"step": "H2* → 2 H*", "values": "as above"}], "acac*": [{"step": "acac* → CH3C(O)CC(CH3)O* + H*", "rev-vdW-DF2": [-0.39, 0.5, 9.4, 10.2, 10.7], "r²SCAN+rVV10": [-0.48, 0.52, 9.2, 10.0, 10.5], "optB88-vdW": [-0.36, 0.51, 9.2, 10.0, 10.6], "RPBE": [-0.46, 0.32, 11.2, 11.7, 12.0], "bonds_at_the_saddle": "C–H 1.48 Å", "log10_prefactor": 14.5}, {"step": "acac* → CH3C(CH)O* + CH3CO*", "values": "as above"}], "CO*": [{"step": "CO* → CO(g)", "values": "as above"}, {"step": "CO* → C* + O*", "rev-vdW-DF2": [1.25, 3.12, -20.5, -14.8, -10.8], "r²SCAN+rVV10": [1.18, 3.24, -21.8, -15.9, -11.8], "optB88-vdW": [1.36, 3.23, -21.7, -15.8, -11.7], "RPBE": [1.66, 3.49, -24.5, -18.1, -13.6], "bonds_at_the_saddle": "C–O 1.82 Å", "log10_prefactor": 12.6}]}, "the_precursor_alone": {"about": "One dose and purge of the precursor on the clean face at 400 °C, in rev-vdW-DF2's simulation.", "gases_given_off_less_taken_up_per_nm2": {"CO(g)": 46, "H2(g)": 26, "C2H2(g)": 14, "Ir(acac)(CO)2(g)": -12, "CH2CO(g)": 0.66}, "left_on_each_nm2": {"C*": 3.1, "CH*": 1.4, "C2*": 0.85, "CHC*": 0.3}, "one_of_its_routes": "Ir(acac)(CO)2(g) → Ir(s) + 3/2 C2H2(g) + 4 CO(g) + 2 H2(g)", "steps": [{"step": "Ir(acac)(CO)2(g) → Ir(acac)(CO)2*", "values": "as above"}, {"step": "Ir(acac)(CO)2* → Ir(acac)(CO)* + CO*", "values": "as above"}, {"step": "Ir(acac)(CO)* → Ir(acac)* + CO*", "rev-vdW-DF2": [-0.04, 0.33, 8.7, 9.2, 9.6], "r²SCAN+rVV10": [-0.18, 0.22, 9.8, 10.1, 10.4], "optB88-vdW": [0.06, 0.34, 8.5, 9.1, 9.5], "RPBE": [0.39, 0.83, 3.3, 4.8, 5.9], "bonds_at_the_saddle": "Ir–C 2.63 Å", "log10_prefactor": 12.1}, {"step": "Ir(acac)* → Ir(CH3C(O)CC(CH3)O)* + H*", "rev-vdW-DF2": [-0.18, 0.9, 5.1, 6.5, 7.6], "r²SCAN+rVV10": [-0.25, 0.91, 4.9, 6.4, 7.5], "optB88-vdW": [-0.1, 0.95, 4.4, 6.0, 7.2], "RPBE": [0.08, 1.09, 3.0, 4.9, 6.1], "bonds_at_the_saddle": "C–H 1.50 Å", "log10_prefactor": 14.4}, {"step": "Ir(CH3C(O)CC(CH3)O)* → Ir* + CH3C(O)CC(CH3)O*", "rev-vdW-DF2": [0.32, 0.93, 3.7, 5.5, 6.7], "r²SCAN+rVV10": [0.33, 0.97, 3.3, 5.1, 6.4], "optB88-vdW": [0.27, 0.83, 4.8, 6.3, 7.4], "RPBE": [0.18, 0.78, 5.3, 6.7, 7.8], "bonds_at_the_saddle": "Ir–O 2.68 Å", "log10_prefactor": 13.6}, {"step": "CH3C(O)CC(CH3)O* → CH3C(C)O* + CH3CO*", "rev-vdW-DF2": [-0.19, 0.73, 5.0, 6.3, 7.1], "r²SCAN+rVV10": [-0.17, 0.74, 4.9, 6.2, 7.1], "optB88-vdW": [-0.17, 0.83, 4.0, 5.4, 6.4], "RPBE": [-0.48, 0.88, 3.5, 5.0, 6.0], "bonds_at_the_saddle": "C–C 1.90 Å", "log10_prefactor": 12.7}, {"step": "CH3C(C)O* → CH3CO* + C*", "rev-vdW-DF2": [-0.16, 0.63, 5.1, 6.3, 7.0], "r²SCAN+rVV10": [-0.36, 0.52, 6.3, 7.2, 7.8], "optB88-vdW": [-0.11, 0.71, 4.3, 5.6, 6.5], "RPBE": [0.12, 0.95, 1.7, 3.4, 4.6], "bonds_at_the_saddle": "C–C 1.96 Å", "log10_prefactor": 11.8}, {"step": "CH3CO* → CH2CO* + H*", "times": "2", "values": "as above"}, {"step": "CH2CO* → CHCO* + H*", "times": "2", "values": "as above"}, {"step": "CHCO* → CO* + CH*", "times": "2", "values": "as above"}, {"step": "CO* → CO(g)", "times": "4", "values": "as above"}, {"step": "C* + H* → CH*", "rev-vdW-DF2": [-0.47, 0.63, 6.5, 7.6, 8.4], "r²SCAN+rVV10": [-0.37, 0.68, 6.0, 7.2, 8.1], "optB88-vdW": [-0.5, 0.66, 6.2, 7.3, 8.2], "RPBE": [-0.54, 0.62, 6.6, 7.7, 8.5], "bonds_at_the_saddle": "C–H 1.53 Å", "log10_prefactor": 13.2}, {"step": "2 CH* → C2H2*", "times": "3/2", "rev-vdW-DF2": [0.63, 1.26, -0.6, 1.8, 3.5], "r²SCAN+rVV10": [0.71, 1.31, -1.2, 1.3, 3.0], "optB88-vdW": [0.56, 1.23, -0.3, 2.0, 3.6], "RPBE": [0.58, 1.23, -0.3, 2.0, 3.6], "bonds_at_the_saddle": "C–C 2.33 Å", "log10_prefactor": 12.9}, {"step": "C2H2* → C2H2(g)", "times": "3/2", "rev-vdW-DF2": [3.06, 3.06, -14.7, -9.2, -5.3], "r²SCAN+rVV10": [3.38, 3.38, -18.1, -12.0, -7.7], "optB88-vdW": [2.89, 2.89, -13.0, -7.7, -4.0], "RPBE": [2.31, 2.31, -6.8, -2.6, 0.3], "log10_prefactor": 17.7}, {"step": "2 H* → H2*", "times": "2", "values": "as above"}, {"step": "H2* → H2(g)", "times": "2", "values": "as above"}, {"step": "Ir* → Ir(s)", "values": "as above"}]}, "by_thermodynamics": {"about": "Each reactant's most favourable overall reaction by itself or with the film, whatever its rate, among the calculated solids and this network's gases, by rev-vdW-DF2's free energy at 300 °C.", "Ir(acac)(CO)2": {"reaction": "Ir(acac)(CO)2(g) → Ir(s) + 13/4 C(s) + 2 CO2(g) + 7/4 CH4(g)", "electronic energy, and free energy at 200, 300 and 400 °C with each gas at 1 bar, in eV": {"rev-vdW-DF2": [-2.57, -4.21, -4.52, -4.82], "r²SCAN+rVV10": [-2.59, -4.23, -4.54, -4.84], "optB88-vdW": [-2.44, -4.08, -4.39, -4.69], "RPBE": [-2.17, -3.81, -4.12, -4.43]}, "agreement": "The functionals agree on the sign at 300 °C, where they differ by up to 0.42 eV, or 10% of its mean size."}, "CH3CH2I": {"reaction": "CH3CH2I(g) → C(s) + CH4(g) + HI(g)", "electronic energy, and free energy at 200, 300 and 400 °C with each gas at 1 bar, in eV": {"rev-vdW-DF2": [-0.24, -0.93, -1.03, -1.14], "r²SCAN+rVV10": [-0.23, -0.91, -1.02, -1.12], "optB88-vdW": [-0.24, -0.92, -1.03, -1.14], "RPBE": [-0.18, -0.86, -0.97, -1.08]}, "agreement": "The functionals agree on the sign at 300 °C, where they differ by up to 0.06 eV, or 6% of its mean size."}, "H2": "none"}, "decomposition_in_the_gas": {"method": "Single points in Gaussian bases in our DFT code, on PBE0-D3(BJ) structures, for the single steps that a search with the learned potential OrbMol-v2 found likeliest. Saddles have transition-state theory's rates, and bonds that break without one a ceiling, from rejoining at every collision. The rates are for 10 Pa of the vapour in 100 Pa of N2, and are forward ones alone, so less is lost where the products rejoin. Surfaces, chains and routes of several steps aren't counted, and can be far faster. Against 5 measured rates of silanes' and aluminium alkyls' eliminations at high pressure, the rates were off by a mean factor of 18.1 in ωB97M-V, 19.8 in PBE0-D3(BJ) and 86.0 in r²SCAN-D4. As free-energy barriers, in ωB97M-V, 8 differences between them of over 0.2 eV (0.68 on average) were 29% off, and 100% had the right sign. So ωB97M-V missed our pass mark (tenfold, with differences under 50% off and 85% right in sign). No transition metal's rate was checked, nor the slowing at low pressure. These rates aren't in the simulation.", "Ir(acac)(CO)2": {"fastest_at_400_°C": "Ir(acac)(CO)2 → Ir(acac)(CO) + CO", "log10 of a ceiling on the calculated channels' forward rate per second at 200, 300 and 400 °C": {"ωB97M-V": [-11.7, -6.4, -2.7], "PBE0-D3(BJ)": [-14.8, -9.0, -5.0], "r²SCAN-D4": [-15.8, -9.8, -5.7], "ωB97M(2)": [-13.8, -8.1, -4.2], "CCSD(T)": [-12.9, -7.4, -3.6]}}, "CH3CH2I": {"fastest_at_400_°C": "CH3CH2I → C2H5 + I", "log10 of a ceiling on the calculated channels' forward rate per second at 200, 300 and 400 °C": {"ωB97M-V": [-9.1, -5.1, -2.4], "PBE0-D3(BJ)": [-9.4, -5.3, -2.5], "r²SCAN-D4": [-8.0, -4.2, -1.5], "ωB97M(2)": [-10.2, -6.0, -3.1], "CCSD(T)": [-10.0, -5.8, -3.0]}}, "H2": {"fastest_at_400_°C": "H2 → 2 H", "log10 of a ceiling on the calculated channels' forward rate per second at 200, 300 and 400 °C": {"ωB97M-V": [-39.8, -31.6, -25.8], "PBE0-D3(BJ)": [-38.0, -30.1, -24.5], "r²SCAN-D4": [-39.4, -31.3, -25.6], "ωB97M(2)": [-39.8, -31.6, -25.8], "CCSD(T)": [-40.2, -31.9, -26.1]}}}}, "simulated_growth": {"about": "Simulated every 25 °C. Growth is the metal's atoms a nm² in the last cycle, and counts from 0.15. It's unlimited, as in chemical vapour deposition, if it's over 30 or if a dose of the precursor by itself still deposits over a quarter as much after 200 to 1,900 s of it, on the shared steps, which lack any traps or routes that this cycle's add. That deposit may then still be changing, by tenfold or more. What one reactant deposits otherwise is named at about that share, and etching is a net loss of the metal. Such rates assume an endless supply of gas. Self-limited growth needn't be saturated, since the cycle may clear the residues that stop a reactant by itself. A window is where growth is self-limited, the metal's share of the deposit is within 9 at.% of the film's, the precursor doesn't go on depositing with its residues, and no foreign solid is named. One is named only if it's favoured at the end of every dose (in unlimited growth, of the precursor's), among the elements and the incomplete set of compounds, nearly all binary, that were calculated. The face also has to hold over one atom a nm² of each of its foreign elements, even if only in whole ligands, so a solid may be favoured within a window too. Of several, the one that gains most for each of its atoms is named, though another may be more stable. All four functionals put every checked deposition from a halide, a carbonyl or RuO4 too far uphill, by about half of its enthalpy's mean size, so a lack of growth, or etching, may be false even where they agree.", "doubt": "The precursor's carbon has no sink in the model's main runs, so any that stays shuts the face, and limits the growth by assumption. A lack of deposition by the precursor alone, or a window's upper end, is therefore no sign that it's stable. In the other limit, if its carbon can also become graphite with no barrier, which may be too easy, the precursor alone first goes on depositing at 175 °C in rev-vdW-DF2. Only bare C atoms and chains become graphite, so any other fragments can jam the face, and delay that by over 100 K. Whether rev-vdW-DF2 has a window rests on which adsorbates are assumed to crowd each other.", "rev-vdW-DF2": {"outcomes": {"50 to 100 °C": "no growth of Ir, with solid C favoured", "125 °C": "no growth of Ir", "150 to 300 °C": "self-limited growth, with solid C favoured", "325 to 650 °C": "unlimited growth, with solid C favoured"}, "°C": [100, 150, 200, 250, 300, 350, 400], "Ir in a cycle": [0.0088, 0.4, 1.4, 2.5, 2.8, 4.2, 11], "Ir from the precursor alone, with no sink for its carbon": [0, 0.015, 0, 0.018, 0.36, 2.4, 8.9], "Ir from the precursor alone, if its residues can form solids, and its carbon graphite, with no barrier": [0, 0.11, 1.5, 22, 220, 1600, 8200], "C left in broken ligands by its first dose": [6.7, 5.9, 7.4, 13, 13, 8.8, 6.8], "at_125_°C_where_the_cycles_give_no_growth": {"left_on_each_nm2": {"CO*": 8.0, "I*": 6.8, "CH*": 0.14, "CH3C*": 0.071}, "most_limiting_step": "CO* → CO(g), in the dose and purge of CH3CH2I. Its barrier on the bare face is 2.18 eV. Made ten times faster both ways, it raises the growth a few cycles later from 0.074 to 0.23, the most of 24 tried that pile up no residue. Over the last 20 of 200 more cycles the mean growth is 0.23 with that haste, and 0.074 without."}}, "r²SCAN+rVV10": {"outcomes": {"50 °C": "no growth of Ir, with solid C favoured", "75 °C": "no growth of Ir", "100 °C": "no growth of Ir, with solid C favoured", "125 to 150 °C": "no growth of Ir", "175 to 350 °C": "self-limited growth", "375 to 650 °C": "unlimited growth, with solid C favoured"}, "°C": [100, 150, 200, 250, 300, 350, 400], "Ir in a cycle": [0, 0.067, 1.1, 2.4, 3.1, 3.9, 10], "Ir from the precursor alone, with no sink for its carbon": [0, 0.0058, 0, 0, 0.11, 0.95, 7.5], "Ir from the precursor alone, if its residues can form solids, and its carbon graphite, with no barrier": [0, 0.021, 0.37, 4.4, 47, 370, 2200], "C left in broken ligands by its first dose": [7.5, 6.3, 5.0, 8.2, 10, 9.7, 8.7], "at_150_°C_where_the_cycles_give_no_growth": {"left_on_each_nm2": {"CO*": 9.2, "I*": 6.8, "H*": 0.62}, "most_limiting_step": "CO* → CO(g), in the dose and purge of CH3CH2I. Its barrier on the bare face is 2.43 eV. Made ten times faster both ways, it raises the growth a few cycles later from 0.067 to 0.23, the most of 23 tried that pile up no residue. Over the last 20 of 200 more cycles the mean growth is 0.24 with that haste, and 0.067 without."}}, "optB88-vdW": {"outcomes": {"50 to 150 °C": "no growth of Ir, with solid C favoured", "175 to 325 °C": "self-limited growth, with solid C favoured", "350 to 650 °C": "unlimited growth, with solid C favoured"}, "°C": [100, 150, 200, 250, 300, 350, 400], "Ir in a cycle": [0.0051, 0.14, 1.6, 2.9, 3.0, 3.7, 9.0], "Ir from the precursor alone, with no sink for its carbon": [0, 0.008, 0, 0.0073, 0.21, 1.9, 8.3], "Ir from the precursor alone, if its residues can form solids, and its carbon graphite, with no barrier": [0, 0.12, 2.1, 33, 340, 2400, 12000], "earlier_cycles_that_did_grow_where_the_last_doesn't,_if_ten_or_more": {"150 °C": 11}, "C left in broken ligands by its first dose": [7.3, 6.3, 11, 16, 16, 12, 5.7], "at_150_°C_where_the_cycles_give_no_growth": {"left_on_each_nm2": {"I*": 6.7, "CH*": 3.7, "CH3C*": 3.0, "CO*": 0.61}}}, "RPBE": {"outcomes": {"50 to 75 °C": "no growth of Ir", "100 to 525 °C": "no growth of Ir, with solid C favoured", "550 °C": "no growth of Ir", "575 to 650 °C": "self-limited growth"}, "°C": [100, 150, 200, 250, 300, 350, 400], "Ir in a cycle": [0, 0, 0, 0, 0, 0, 0], "Ir from the precursor alone, with no sink for its carbon": [0, 0, 0, 0, 0, 0, 0], "Ir from the precursor alone, if its residues can form solids, and its carbon graphite, with no barrier": [0, 0.0072, 0.036, 0.32, 0.53, 0.47, 0.38], "C left in broken ligands by its first dose": [0, 0.23, 0.91, 0.76, 0.98, 0.93, 0.73], "at_400_°C_where_the_cycles_give_no_growth": {"left_on_each_nm2": {"C*": 2.6}, "most_limiting_step": "CH2CH* + H* → C2H4*, in the dose and purge of H2. Its barrier on the bare face is 0.45 eV. Made ten times faster both ways, it raises the growth a few cycles later from 0.00023 to 0.0054, the most of 33 tried that pile up no residue. Over the last 20 of 200 more cycles the mean growth is 0.0054 with that haste, and 0.00023 without."}}, "rev-vdW-DF2, if every adsorbate crowds every other": {"50 to 100 °C": "no growth of Ir, with solid C favoured", "125 to 150 °C": "no growth of Ir", "175 °C": "self-limited growth", "200 to 300 °C": "self-limited growth, with solid C favoured", "325 to 650 °C": "unlimited growth, with solid C favoured"}, "rev-vdW-DF2, if a metal atom can join or leave the film with one halogen, as at a kink": {"50 to 100 °C": "no growth of Ir, with solid C favoured", "125 °C": "no growth of Ir", "150 to 300 °C": "self-limited growth, with solid C favoured", "325 to 650 °C": "unlimited growth, with solid C favoured"}}, "one_simulated_cycle": {"about": "Cycle 7 of rev-vdW-DF2's simulation at 225 °C, on each nm². Only the largest amounts are given.", "doses": [{"dose": "Ir(acac)(CO)2", "gases_given_off_less_taken_up": {"CO(g)": 7.1, "H2(g)": 2.9, "Ir(acac)(CO)2(g)": -2.2}, "left_after_its_purge": {"CH*": 4.9, "I*": 4.6, "CH3C(C)O*": 2.2, "CH2C*": 0.1, "CH3C*": 0.053}}, {"dose": "CH3CH2I", "gases_given_off_less_taken_up": {"CH3CH2I(g)": -180, "C2H4(g)": 180, "H2(g)": 86, "I2(g)": 84, "HI(g)": 7.5, "CO(g)": 1.6, "C2H2(g)": 0.13}, "left_after_its_purge": {"I*": 6.8, "CH*": 4.9, "CH3C*": 2.3, "CH3C(C)O*": 0.61, "CH2C*": 0.49, "C2H2*": 0.07}}, {"dose": "H2", "gases_given_off_less_taken_up": {"H2(g)": -11, "CH4(g)": 7.0, "HI(g)": 2.2, "C2H4(g)": 0.89, "CO(g)": 0.035}, "left_after_its_purge": {"I*": 4.6, "CH*": 2.4, "C*": 0.74, "CO*": 0.57}}]}, "simulated_window_up_to_400_°C": {"rev-vdW-DF2": "none", "r²SCAN+rVV10": "175 to 350 °C", "optB88-vdW": "none", "RPBE": "none", "agreement": "The functionals disagree on whether there is one.", "rev-vdW-DF2, if every adsorbate crowds every other": "175 °C", "rev-vdW-DF2, if a metal atom can join or leave the film with one halogen, as at a kink": "none", "what the precursor's own deposition leaves of each window if its carbon can also become graphite with no barrier": {"r²SCAN+rVV10": "175 °C"}, "self-limited growth, without the window's other conditions": {"rev-vdW-DF2": "150 to 300 °C", "r²SCAN+rVV10": "175 to 350 °C", "optB88-vdW": "175 to 325 °C", "RPBE": "none"}}}